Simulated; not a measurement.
{"formula": "AgAlO2", "space_group": "Pna2_1", "property": "elastic stiffness", "method": {"name": "r²SCAN, from the stresses under strains of about 1% with the atoms relaxed, at 0 K", "program": "dft", "known_error": "In our tests of r²SCAN on semiconductors and insulators without moments, the bulk modulus was typically 6% from the measured one (167 crystals), and the shear modulus 4%, mostly too high (57)."}, "notes": ["The constants are the independent ones, in Voigt's notation, with x along a and y in the plane of a and b.", "The first three moduli are a polycrystal's, as Hill's means of Reuss's and Voigt's bounds, and they give the sound speeds and the Debye temperature. The hydrostatic bulk modulus is a single crystal's, in the limit of zero pressure. The minimum conductivity is Cahill's estimate of what vibrations alone would carry in the same solid fully disordered, at high temperature, and isn't the crystal's.", "An elastically stable crystal can still have unstable vibrations.", "The remaining notes are on the crystal's structure and ground state.", "A real form can lie above another if it is made at high pressure or temperature. DFT can also misrank two forms, as r²SCAN puts rutile above anatase, and hcp Co above bcc.", "r²SCAN puts Cu's and Ag's filled d levels too high, so such a compound's gap is typically 0.8 to 1.5 eV too narrow, and can close."], "values": {"bulk_modulus_GPa": 122, "shear_modulus_GPa": 32.0, "young_modulus_GPa": 88.3, "poisson_ratio": 0.38, "elastically_stable": true, "elastic_constants_GPa": {"C11": 138, "C12": 93.9, "C13": 95.5, "C22": 187, "C23": 115, "C33": 190, "C44": 37.6, "C55": 24.5, "C66": 30.6}, "density_g_per_cm3": 5.44, "hydrostatic_bulk_modulus_GPa": 119, "bulk_modulus_bounds_GPa": [119, 125], "shear_modulus_bounds_GPa": [31.5, 32.5], "universal_anisotropy_index": 0.21, "bulk_over_shear_modulus": 3.81, "young_moduli_along_x_y_z_GPa": [78.4, 103, 103], "linear_compressibilities_along_x_y_z_per_TPa": [4.79, 1.88, 1.72], "longitudinal_sound_speed_km_per_s": 5.5, "transverse_sound_speed_km_per_s": 2.42, "mean_sound_speed_km_per_s": 2.74, "debye_temperature_K": 349, "minimum_lattice_thermal_conductivity_W_per_m_K": 1.1}, "structure": {"cell": {"a": 5.394, "b": 6.969, "c": 5.418}, "sites": [["Ag", "4a", 0.0534, 0.1351, 0], ["Al", "4a", 0.0644, 0.6246, -0.0004], ["O", "4a", 0.0313, 0.5682, 0.3142], ["O", "4a", 0.1216, 0.1735, 0.4353]], "relaxed_in": "r²SCAN", "starting_structure": "a measured one from the Crystallography Open Database"}, "ground_state": {"method": "r²SCAN", "program": "dft", "energy_above_hull_meV_per_atom": 83, "magnetic_order": "none"}, "notes_on_the_results": {"notes": ["The remaining notes are on the crystal's structure and ground state.", "The crystal lies 83 meV per atom above another structure of this formula, a measured one (COD 1509232) in space group P6_3/mmc."]}, "run_times": {"this_property": ["r²SCAN relaxation in a fixed cell for the elastic constants, 7 runs (16 atoms, 96 k-points): from 12 s (1 step) to 72 s (5 steps) on 16 vCPUs (AMD EPYC), summing to 5.2 min."]}}